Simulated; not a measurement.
{"formula": "Na2TiSi4O11·2H2O", "space_group": "P42_12", "property": "electric field gradients and quadrupole couplings", "method": {"name": "r²SCAN", "program": "dft", "known_error": "In our tests on 74 crystals, 83 quadrupole couplings of various elements lay typically 10% from the measured ones, and within 25% four times in five, though small ones can be far off."}, "notes": ["The gradients are for atoms at rest. Vzz is the tensor's principal value of largest size. A coupling is the size of eQVzz/h, for the isotope's tabulated quadrupole moment Q (Stone, IAEA, INDC(NDS)-0833, 2021). A site's number counts its element's sites in the structure's order.", "Our tests had no ²H. Where water or a CH₃, NH₃ or NH₄ group turns, a measured coupling is an average, and can be far smaller.", "The remaining notes are on the crystal's structure and ground state.", "A real form can lie above another if it is made at high pressure or temperature. DFT can also misrank two forms, as r²SCAN puts rutile above anatase, and hcp Co above bcc.", "In a wide-gap oxide of Ti, V, Nb, Ta, Mo or W, the gap in r²SCAN is typically 0 to 15% below the measured edge of absorption, by our tests."], "caution": "Some of these results are doubtful; see the notes after them.", "values": {"sites": {"Na": {"Vzz_1e21_V_per_m2": 0.74, "asymmetry": 0.11, "Vzz_axis": "at right angles to c", "isotope": "23Na", "quadrupole_coupling_size_MHz": 1.86, "highest_NQR_line_MHz": 0.933}, "Ti": {"Vzz_1e21_V_per_m2": 2.52, "asymmetry": 0.0, "isotope": "49Ti", "quadrupole_coupling_size_MHz": 15.0, "highest_NQR_line_MHz": 3.22}, "H": {"Vzz_1e21_V_per_m2": 3.62, "asymmetry": 0.12, "isotope": "2H", "quadrupole_coupling_size_MHz": 0.251, "highest_NQR_line_MHz": 0.195}, "Si": {"Vzz_1e21_V_per_m2": -2.44, "asymmetry": 0.21}, "O1": {"Vzz_1e21_V_per_m2": -0.71, "asymmetry": 0.0, "isotope": "17O", "quadrupole_coupling_size_MHz": 0.441, "highest_NQR_line_MHz": 0.132}, "O2": {"Vzz_1e21_V_per_m2": -14.1, "asymmetry": 0.85, "isotope": "17O", "quadrupole_coupling_size_MHz": 8.73, "highest_NQR_line_MHz": 2.37}, "O3": {"Vzz_1e21_V_per_m2": 9.77, "asymmetry": 0.07, "isotope": "17O", "quadrupole_coupling_size_MHz": 6.05, "highest_NQR_line_MHz": 1.81}, "O4": {"Vzz_1e21_V_per_m2": 8.84, "asymmetry": 0.27, "isotope": "17O", "quadrupole_coupling_size_MHz": 5.47, "highest_NQR_line_MHz": 1.62}, "O5": {"Vzz_1e21_V_per_m2": 5.69, "asymmetry": 0.42, "isotope": "17O", "quadrupole_coupling_size_MHz": 3.52, "highest_NQR_line_MHz": 1.02}}}, "structure": {"cell": {"a": 7.354, "c": 10.679}, "sites": [["Na", "4d", 0, 0, 0.1672], ["Ti", "2c", 0, 0.5, 0.218], ["H", "8g", 0.1284, 0.2791, 0.0128], ["Si", "8g", 0.1792, 0.7424, 0.6458], ["O", "2c", 0, 0.5, 0.0572], ["O", "4e", 0.1493, 0.1493, 0], ["O", "4f", 0.2868, 0.2868, 0.5], ["O", "8g", 0.0383, 0.2481, 0.675], ["O", "8g", 0.1131, 0.7311, 0.2619]], "relaxed_in": "r²SCAN", "starting_structure": "a measured one from the Crystallography Open Database"}, "ground_state": {"method": "r²SCAN", "program": "dft", "energy_above_hull_meV_per_atom": 11, "magnetic_order": "none"}, "notes_on_the_results": {"notes": ["Among the atoms of Na, Vzz lies along 4 different directions.", "Where the asymmetry is near 1, Vzz's sign and axis say little.", "The remaining notes are on the crystal's structure and ground state.", "The crystal lies 11 meV per atom above another structure of this formula, a measured one (COD 9001637) in space group P2_1/c."]}, "run_times": {"this_property": ["r²SCAN single point with electric field gradients (48 atoms, 64 k-points): 13 s on 16 vCPUs (AMD EPYC)."]}}